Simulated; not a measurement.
{"formula": "MgBe2Te3", "space_group": "Cc", "property": "point defect", "of": {"defect": "interstitial H"}, "method": {"name": "HSE06 supercell at one k-point, with the atoms held where r²SCAN+rVV10 left them after a search in PBEsol, and corrected for its size", "program": "VASP 6.6.1, with our DFT code for the band gap and the permittivities, and pydefect 0.10.1 for the correction", "known_error": "Hydrogen's levels were 0.09 eV from measured ones on average in eight semiconductors."}, "notes": ["Charges from +1 to −1 were calculated, in a supercell of 48 atoms whose images lie 11.0 Å apart. There, at one mean-value k-point, away from Γ, VASP relaxed eleven defect structures with PBEsol, and then, with r²SCAN+rVV10, the best at each charge that the defect held. A relaxation stops, often at its first step in the second functional, once it is predicted to gain under 4 meV more in the first or 8 meV in the second, and that gain is counted. One that runs out of steps may have up to 50 meV left. The size correction (after Kumagai and Oba) uses a static permittivity of 8.2 to 8.3 by axis.", "Only its likeliest places were calculated, so a lower one may have been missed. Only the nearest neighbours are listed, so longer bonds may be left out.", "The remaining notes are on the crystal's structure and ground state.", "The gap in r²SCAN+rVV10 is typically 20 to 30% too narrow, by our tests.", "With spin–orbit coupling a gap in r²SCAN+rVV10 is usually too narrow, so it needn't be nearer the real one than the gap without."], "caution": "Some of these results are doubtful; see the notes after them.", "values": {"host_band_gap_eV": 2.76, "stable_charges": [1, -1], "transition_levels": [{"charges": "+1/-1", "above_valence_band_eV": 0.94, "below_conduction_band_eV": 1.82}]}, "structure": {"cell": {"a": 7.219, "b": 12.614, "c": 7.152, "beta": 108.58}, "sites": [["Mg", "4a", 0, 0.0862, 0], ["Be", "4a", 0.0011, 0.4165, 0.9937], ["Be", "4a", 0.497, 0.2427, 0.9929], ["Te", "4a", 0.3554, 0.3986, 0.0976], ["Te", "4a", 0.3602, 0.233, 0.6262], ["Te", "4a", 0.4034, 0.08, 0.1295]], "relaxed_in": "r²SCAN+rVV10", "starting_structure": "a calculated one from the Alexandria database"}, "ground_state": {"method": "r²SCAN+rVV10", "program": "our DFT code", "energy_above_hull_meV_per_atom": 45, "magnetic_order": "none"}, "notes_on_the_results": {"notes": ["VASP then ran HSE06 on four of the defect's structures and on the perfect cell, with the atoms held. Those are the states that were stable in r²SCAN or might become so, and the hybrid hasn't tested any other charge. The valence-band top is the perfect cell's highest level, moved by r²SCAN's step from its k-point to the true top, and the gap of 2.8 eV is HSE06's by our DFT code. These values leave out spin–orbit coupling, which narrows the ground state's gap by 0.26 eV.", "As the Fermi level rises through the gap, the defect's charge goes from +1 to −1. (+1/−1) lies 0.94 eV above the valence-band top and 1.82 eV below the conduction-band bottom. It takes more than one electron at once (negative U), and there the charge 0 lies 0.40 eV higher.", "Counting from the valence-band top, the study from r²SCAN+rVV10's energies, in the same gap, has (+1/−1) at 0.89 eV.", "At a charge of +1, it has 1 Te at 1.71 Å and 1 Be at 1.95 Å. At a charge of −1, it has 1 Be at 1.43 Å and 1 Mg at 2.04 Å, and one Be atom has moved 1.2 Å towards it.", "HSE06 often makes so wide a gap too narrow, by a few tenths of an eV or, in the widest, by over 2 eV, so levels may lie further from one edge or both than is given, and one just inside the true gap may be missed."]}, "run_times": {"this_property": ["Our DFT code, r²SCAN single point, 2 runs (12 atoms): 15 s (36 k-points) and 30 s (135 k-points) on 4 vCPUs (AMD EPYC).", "Our DFT code, r²SCAN single point with band energies (12 atoms, 36 k-points, bands at 79 k-points): 15 s on 16 vCPUs (AMD EPYC).", "Our DFT code, r²SCAN single point with band energies, 2 runs (12 atoms, 36 k-points): 17 s (bands at 8 k-points) and 21 s (bands at 20 k-points) on 4 vCPUs (AMD EPYC).", "Our DFT code, HSE06 single point with band energies (12 atoms, 36 k-points, bands at 1 k-point): 4.2 min on 16 vCPUs (Intel Xeon).", "Our DFT code, r²SCAN single point with band energies (12 atoms, 4×4×4 k-mesh, bands at 4 k-points): 16 s on 4 vCPUs (Intel Xeon 6975P-C).", "Our DFT code, r²SCAN DFPT Γ-point phonons, permittivity and Born charges with their ground state (12 atoms, 60 k-points, further k-points of its own for the field's response): 6.7 min on 4 vCPUs (Intel Xeon Platinum 8488C).", "pydefect, finite-size charge corrections, 18 runs: 2 s each on 4 vCPUs (AMD EPYC), summing to 36 s.", "Its runs, timed or not, include those on the perfect crystal, and the semilocal search for the defect's structures."]}}